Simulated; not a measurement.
{"formula": "RbPb2Cl5", "space_group": "P2_1/c", "property": "an insulator's quasiparticle gap, as photoemission measures it", "method": {"name": "G₀W₀, starting from the crystal as relaxed in r²SCAN+rVV10", "program": "dft", "settings": {"start": "r²SCAN"}, "as_run": ["G₀W₀ from r²SCAN, by the DFT code, on the structure that r²SCAN+rVV10 relaxed in the DFT code, with the screening's full dependence on frequency and without spin–orbit coupling or phonons."], "by_quantity": ["band gap, least direct gap: G₀W₀ from r²SCAN"], "in_general": "One step of many-body perturbation theory corrects a starting functional's band edges for screened exchange and correlation. Excitons, phonons and spin–orbit coupling, which usually lower absorption edges, are left out. Started from r²SCAN it averaged 0.1 eV above 24 simple solids' measured gaps, and started from HSE06 0.3, scattering by 0.2. From r²SCAN, shallow filled d levels left gaps too narrow, by 1.4 eV in CuCl and 0.5 in ZnO, probably partly because our basis is incomplete. The DFT code calculates the quasiparticle levels. Our own scripts extrapolate them in plane waves and k-points, interpolate the corrections onto the crystal's denser bands, and for heavy atoms may estimate spin–orbit coupling from its effect in r²SCAN."}, "notes": ["G₀W₀ from r²SCAN, by the DFT code, on the structure that r²SCAN+rVV10 relaxed in the DFT code, with the screening's full dependence on frequency and without spin–orbit coupling or phonons."], "structure": {"cell": {"a": 8.969, "b": 7.933, "c": 12.452, "beta": 90.12}, "sites": [["Rb", "4e", 0.0097, 0.0602, 0.3322], ["Pb", "4e", 0.2485, 0.566, 0.4935], ["Pb", "4e", 0.4941, -0.0138, 0.6748], ["Cl", "4e", 0.0414, 0.1808, 0.0753], ["Cl", "4e", 0.2768, 0.152, 0.8102], ["Cl", "4e", 0.2712, 0.6859, 0.7212], ["Cl", "4e", 0.2825, 0.5418, 0.9985], ["Cl", "4e", 0.4569, 0.1676, 0.0966]], "relaxed_in": "r²SCAN+rVV10", "starting_structure": "a guess, made by putting other elements into another crystal's structure, and relaxing or resizing it with learned potentials"}, "values": {"band_gap_by_G₀W₀_from_r²SCAN_in_eV": 5.63, "least_direct_gap_by_G₀W₀_from_r²SCAN_in_eV": 5.78, "excess_of_the_least_direct_gap_over_the_band_gap_by_G₀W₀_from_r²SCAN_in_eV": 0.15}, "notes_on_the_results": {"notes": ["Band gap by G₀W₀: 5.63 eV, indirect, from Γ to the zone-boundary point k = (0, 0.5, 0.5). The least direct gap is 5.78 eV, at a point near k = (0.1, 0.28, 0.19). Here k is in the reciprocal axes of the conventional cell.", "In r²SCAN without rVV10, G₀W₀'s two edge states lie 4.07 eV apart. With bare exact exchange in place of r²SCAN's exchange and correlation they would lie 10.7 eV apart, so screening takes back 5.1 eV. The quasiparticles' weights Z are 0.79 at the top and 0.83 at the bottom.", "Convergence: 8 k-points, with the screening and the empty bands cut off at 100 eV, give an unconverged 5.35 eV. Extrapolating the mesh, from 4 and 8 points, changes that by −0.01 eV. Extrapolating the basis, by runs with harder PAW files and cutoffs of up to 260 eV on a coarser mesh, and by a remainder that is fitted to higher cutoffs in small cells, changes it by +0.29 eV. The numerical error is about ±0.07 eV, mostly from the basis.", "Spin–orbit coupling narrows r²SCAN's gap by 0.64 eV, and with its effect on each edge G₀W₀ would give about 5.00 eV."], "on_the_method": {"caveats": ["The numerical error is about ±0.07 eV, mostly from the basis."], "uncertainty_of_the_calculation": {"band gap": "0.07 eV"}}}, "run_times": {"this_calculation": ["G₀W₀@r²SCAN quasiparticle energies with their ground state, 2 runs (32 atoms): 57 s (1 k-point, 2,341 bands, 105 eV screening cutoff) and 61 s (4 k-points, 2,156 bands, 100 eV screening cutoff) on 16 vCPUs.", "G₀W₀@r²SCAN quasiparticle energies with their ground state, 3 runs (32 atoms): from 57 s (1 k-point, 4,440 bands, 165 eV screening cutoff) to 4.3 min (1 k-point, 8,610 bands, 260 eV screening cutoff) on 60 vCPUs (AMD EPYC), summing to 7.1 min.", "G₀W₀@r²SCAN quasiparticle energies with their ground state (32 atoms, 1 k-point, 2,156 bands, 100 eV screening cutoff): 67 s on 4 vCPUs (AMD EPYC).", "r²SCAN+rVV10 single point with band energies, 2 runs (32 atoms, 12 k-points): 6 s (bands at 3 k-points) and 22 s (bands at 1 k-point) on 16 vCPUs.", "r²SCAN single point (32 atoms, 12 k-points): 28 s on 4 vCPUs (AMD EPYC).", "r²SCAN single point (32 atoms, 48 k-points): 59 s on 16 vCPUs (Intel Xeon).", "r²SCAN single point with band energies, 6 runs (32 atoms, 12 k-points): from 7 s (bands at 3 k-points) to 47 s (bands at 30 k-points) on 16 vCPUs, summing to 1.9 min.", "r²SCAN+SOC single point with band energies (32 atoms, 12 k-points, with a search for the band edges over many further k-points): 66 s on 16 vCPUs (AMD EPYC).", "Together these used 8.9 vCPU-hours."]}}